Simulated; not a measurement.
{"formula": "La8As3Te4Se", "space_group": "R-3m", "property": "optical response and colour of a metal", "method": {"name": "r²SCAN+rVV10", "program": "dft", "known_error": "In our tests on 21 metals, its reflectance near 633 nm missed the measured one by 4 percentage points in the median, but by 19 to 28 in copper, TiN and AuAl₂, and in an earlier test by 38 in VN."}, "notes": ["The spectrum is that of independent particles, without local fields or spin–orbit coupling. The free electrons' damping isn't calculated, but taken as 0.1 eV. The transitions between bands are smeared by 0.1 eV, and their lifetimes, which would smooth peaks and dips, are left out.", "A reflectance is a flat surface's at normal incidence, and the colour is that of its mirror reflection in daylight. They and ε are means over polarisations. The film is free-standing and has that mean ε, and the sunlight is AM1.5G. The sphere is far smaller than the wavelength, and a value for a range is a mean over photon energy. The dip is the lowest clear local minimum from 390 to 750 nm, and its place is only rough.", "r²SCAN+rVV10 misplaces the f levels of La, so the transitions from or to them are unreliable.", "The lowest plasmon is taken as the first energy at which ε₁ rises through zero with an ε₂ under 2, or under 5 if that zero is sharp. The strongest peak of energy loss can lie far higher."], "values": {"unscreened_plasma_energy_of_free_electrons_eV": 3.0, "least_unscreened_plasma_energy_over_polarisations_eV": 2.55, "polarisation_of_plasmon_and_onset": "across c", "lowest_plasmon_eV": 1.53, "interband_onset_eV": null, "width_of_clear_window_above_plasmon_eV": 0.0, "reflectance_percent": {"450 nm": 26, "550 nm": 24, "633 nm": 16, "650 nm": 14}, "permittivity_at_633_nm": {"ε1": 4.9, "ε2": 1.8}, "dip_in_reflectance": {"wavelength_nm": 750, "reflectance_percent": 9}, "interband_ε2": {"0.5 eV": 21, "0.75 eV": 20, "1 eV": 6.0, "1.25 eV": 2.7, "1.5 eV": 1.6, "2 eV": 1.8, "3 eV": 5.0, "5 eV": 8.8}, "colour_CIELAB": {"L*": 55, "a*": -7, "b*": -6, "C*": 9}, "sunlight_absorbed_by_an_opaque_piece_percent": 61, "daylight_through_a_10_nm_film_percent": 67, "width_of_hyperbolic_range_eV": 0.0, "absorption_of_a_small_sphere_in_water_um2_per_um3": {"400 to 700 nm": 8.7, "700 to 1350 nm": 21}, "mean_interband_ε2_from_800_to_2500_nm": 8.8}, "structure": {"cell": {"a": 8.832, "c": 22.291}, "sites": [["La", "6c", 0, 0, 0.2408], ["La", "18h", 0.1646, 0.8354, 0.0923], ["As", "9d", 0.5, 0, 0.5], ["Te", "3a", 0, 0, 0], ["Te", "9e", 0.5, 0, 0], ["Se", "3b", 0, 0, 0.5]], "relaxed_in": "r²SCAN+rVV10", "starting_structure": "a calculated one from the Alexandria database"}, "ground_state": {"method": "r²SCAN+rVV10", "program": "dft", "energy_above_hull_meV_per_atom": 0, "magnetic_order": "none"}, "notes_on_the_results": {"notes": ["The free electrons' plasma energy is 3.00 eV (3.2 across c and 2.5 along c). The plasmon is given for light polarised across c, where the crystal conducts best. With the transitions between bands, the lowest plasmon lies at 1.53 eV, where that polarisation's ε₁ rises through zero and ε₂, with the free electrons' part, is 1.4. By axis, the lowest plasmons are: 1.53 eV across c and none under 8 eV (a zero at 0.53 eV is too damped) along c.", "Up to 8 eV, the mean ε₂ of the transitions between bands has a local peak of 9.1 at 4.3 eV. For light polarised across c, the ε₂ of the transitions between bands is already over 1 at 0.3 eV, the lowest energy that is looked at, so no onset is given. It is over 1 at the plasmon, so no clear window, in which it would stay under 1, opens there.", "Between 0.5 and 5 eV, a small sphere of it in water absorbs with its most prominent peak at 1.34 eV, where its cross-section for each volume is 66 μm² per μm³ and ε is −3.4 + 1.7i for the polarisation that absorbs most. The sphere's plasmon needs ε₁ near −3.5 and a small ε₂.", "From 0.53 eV to 0.72 eV, ε₁ is negative for one polarisation and positive for another. But to count as hyperbolic it has to be larger in size than ε₂ in both, and no such range is 0.05 eV wide. Within that stretch it comes nearest at 0.60 eV, where ε is −48 + 19i across c and 12 + 22i along c."]}, "run_times": {"this_property": ["r²SCAN+rVV10 single point with independent-particle optics (16 atoms, 5×5×5 k-mesh, 338 bands, k·p interpolation between the k-points): 69 s on 16 vCPUs (AMD EPYC)."]}}